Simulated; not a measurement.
{"formula": "ScSe2S", "space_group": "Cmcm", "property": "optical response and colour of a metal", "method": {"name": "r²SCAN+rVV10", "program": "dft", "known_error": "In our tests on 21 metals, its reflectance near 633 nm missed the measured one by 4 percentage points in the median, but by 19 to 28 in copper, TiN and AuAl₂, and in an earlier test by 38 in VN."}, "notes": ["The spectrum is that of independent particles, without local fields or spin–orbit coupling. The free electrons' damping isn't calculated, but taken as 0.1 eV. The transitions between bands are smeared by 0.1 eV, and their lifetimes, which would smooth peaks and dips, are left out.", "Local fields would change ε most for light polarised perpendicular to its layers.", "The lowest plasmon is taken as the first energy at which ε₁ rises through zero with an ε₂ under 2, or under 5 if that zero is sharp. The strongest peak of energy loss can lie far higher. Over 8 eV ε₁ often grazes zero, so the plasmon can be many eV wide, and another zero could have counted. Its energy hasn't been tested against measurement."], "structure": {"cell": {"a": 3.739, "b": 22.869, "c": 3.754}, "sites": [["Sc", "4c", 0, 0.178, 0.25], ["Se", "4c", 0, 0.5773, 0.25], ["Se", "4c", 0, 0.9225, 0.25], ["S", "4c", 0, 0.2928, 0.25]], "relaxed_in": "r²SCAN+rVV10", "starting_structure": "a calculated one from the Alexandria database"}, "values": {"unscreened_plasma_energy_of_free_electrons_eV": 7.45, "least_unscreened_plasma_energy_over_polarisations_eV": 0.37, "polarisation_of_plasmon_and_onset": "along c", "lowest_plasmon_eV": 19.58, "interband_onset_eV": null, "reflectance_percent": {"450 nm": 46, "550 nm": 49, "633 nm": 70, "650 nm": 70}, "permittivity_at_633_nm": {"ε1": -6.4, "ε2": 3.1}, "dip_in_reflectance": {"wavelength_nm": 530, "reflectance_percent": 43}, "interband_ε2": {"0.5 eV": 12, "0.75 eV": 19, "1 eV": 14, "1.25 eV": 6.4, "1.5 eV": 3.8, "2 eV": 2.6, "3 eV": 6.3, "5 eV": 9.2}, "plasmonic_quality_−ε1/ε2_at_633_nm": 2.1, "colour_CIELAB": {"L*": 79, "a*": 12, "b*": 9, "C*": 15}, "sunlight_absorbed_by_an_opaque_piece_percent": 37, "daylight_through_a_10_nm_film_percent": 45, "width_of_hyperbolic_range_eV": 1.95, "absorption_of_a_small_sphere_in_water_um2_per_um3": {"400 to 700 nm": 19, "700 to 1350 nm": 0.81}, "mean_interband_ε2_from_800_to_2500_nm": 11}, "ground_state": {"method": "r²SCAN+rVV10", "program": "dft", "energy_above_hull_meV_per_atom": 95, "magnetic_order": "none"}, "notes_on_the_results": {"notes": ["A reflectance is a flat surface's at normal incidence, and the colour is that of its mirror reflection in daylight. They and ε are means over polarisations. The film is free-standing, and the sunlight is AM1.5G. The sphere is far smaller than the wavelength, and a value for a range is a mean over photon energy. The dip is the lowest clear local minimum from 390 to 750 nm, and its place is only rough.", "The crystal is so anisotropic that the film is calculated from the whole tensor of ε, and not from its mean. The film's value is the daylight that passes through flat grains which are much wider than the wavelength, averaged over all their orientations, for unpolarised light that falls face on. A single crystal 10 nm thick would pass 35 to 56%, depending on its orientation. A film whose grains are far smaller than its thickness would pass 46%, by Bruggeman's effective medium. We haven't tested either model of the grains against a measured film, and grains of a size between them can give a value outside both.", "The free electrons' plasma energy is 7.45 eV (9.1 along a, 0.4 along b and 9.2 along c). The plasmon is given for light polarised along c, where the crystal conducts best. That polarisation's ε₁ first rises through zero at 7.31 eV, but with an ε₂ of 2.6 that is too damped to count as a plasmon. With such a loss a zero counts only if its width is under a fifth of its energy, and this one's width is 3.40 eV. The lowest zero that is sharp, or has little loss, is the plasmon at 19.58 eV.", "Up to 8 eV, the mean ε₂ of the transitions between bands has local peaks of 22 at 0.8 eV and 10 at 4.2 eV. For light polarised along c, the ε₂ of the transitions between bands is already over 1 at 0.3 eV, the lowest energy that is looked at, so no onset is given. A clear window, in which it stays under 1 just above the plasmon, is looked for only where the plasmon lies under 5 eV.", "At 633 nm, by axis, ε is −16 + 3.9i along a, 12 + 1.6i along b and −16 + 3.8i along c. Depending on the polarisation, it reflects 89% along a, 31% along b and 89% along c, a contrast of 59 points by the unrounded values.", "Between 0.5 and 5 eV, a small sphere of it in water absorbs with its most prominent peak at 2.24 eV, where its cross-section for each volume is 30 μm² per μm³ and ε is −5.6 + 4.6i for the polarisation that absorbs most. By 5 eV that cross-section has risen further, to 55. The sphere's plasmon needs ε₁ near −3.5 and a small ε₂.", "From 0.3 eV, the lowest energy that is looked at, to 2.25 eV the crystal is hyperbolic: ε₁ is negative for one polarisation and positive for another, and in both larger in size than ε₂. The loss matters least at 1.60 eV, where ε is −29 + 6.7i along a, 9.8 + 0.56i along b and −29 + 6.4i along c. Its upper end is set by the negative ε₁, and just beyond it ε is −5.0 + 5.3i along a."]}, "run_times": {"this_property": ["r²SCAN+rVV10 single point with independent-particle optics (8 atoms, 480 k-points, 57 empty bands): 19 min on 4 vCPUs (AMD EPYC)."]}}